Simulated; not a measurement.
{"fragment": "C", "formula": "C", "covered_by": "F*, 6 in the cell, or 4.8 a nm²", "face": "tetragonal WSi₂(112)", "about": "Part of a network of reactions for the thermal atomic layer deposition of WSi2 on itself. The slab was cut from the crystal at rev-vdW-DF2's lattice (a = 3.226, c = 7.858 Å), and is 8.4 Å thick, with its lowest 57% of atoms held and Si outermost. In rev-vdW-DF2 it had the lowest surface energy of 19 endings of 9 low-index faces that aren't polar, each in its smallest cell, at chemical potentials midway between those of the film's equilibria with its two neighbouring solids. In rev-vdW-DF2's tests of this slab with Cl, CO and an adatom, a finer k-mesh than the energies' moved an energy of adsorption by up to 0.005 eV (0.3%), a wider cell (where the site was the same) by 0.04 eV (2.4%), and more held layers by 0.09 eV (5.5%), where the percentages are of those energies' mean size. Its outer atoms shift off their symmetric places, in patterns that lie within 0.02 eV a cell of one another. The film is taken to be this form of the crystal, though it may grow in another, or be amorphous.", "method": "Plane-wave PAW DFT in our DFT code. rev-vdW-DF2 made the structures and vibrations, from starts that learned potentials proposed, and r²SCAN+rVV10, optB88-vdW and RPBE are single points on those structures. optB88-vdW is close kin to rev-vdW-DF2, so their agreement shows little. RPBE has no dispersion, so it binds large fragments too weakly, to the slab and to each other. A star marks what is adsorbed. Energies are electronic, with no zero-point energy unless they say so. PET-MAD ran with D3 dispersion. The slab is W24Si60, with its lowest 48 atoms held, in a cell of 1.24 nm² by 22.5 Å, with a dipole correction. Its k-mesh is 2×2 shifted for structures and 3×3 for energies, which are extrapolated from a Gaussian smearing of 0.2 eV. Each energy had a search for lower electronic states. rev-vdW-DF2's also tested for a magnet, and the other methods have spin only where it found one. In a bond or a structure the slab's atoms are marked (s) and the layer's (l), and z is from the slab's highest atom under the layer alone. Atoms count as bonded within 1.22 times the sum of their covalent radii plus 0.1 Å, and hollows of different stacking aren't told apart. Wavenumbers are with the slab held still, so by the reduced mass the stretch of a bond to one of its atoms is too low, by up to about half where that atom is much the lighter. The layer is held still too, so the stretch of a heavy atom's bond to one of its light atoms can be several times too low. The layer's copies are spectators, and whatever the equation names is added to them. Every structure has that same count, which stay whole on the slab but are arranged anew, and its energy is taken against the layer alone, as its own search arranged it, which needn't be the lowest way. What is added can squeeze the spectators into the rest of a small cell, which can cost more than on a wide face at this coverage. Only a metal atom that is added, bare or in a complex, may bond to spectators, and not if one of its ligands is their like. Any other bond to one counts as another species, and so as another step. Whether such a layer would form, or last at a process's temperature, isn't tested here.", "the_layer_alone_in_rev-vdW-DF2": {"copies_by_their_bonds": {"F to 1 Si": 6}}, "known_errors": ["Against 9 binding energies of H, O and small molecules on Ru, Rh and Ir, derived from measurements, the mean absolute error was 0.33 eV (29% of the mean size) in rev-vdW-DF2, 0.49 (43%) in r²SCAN+rVV10, 0.33 (29%) in optB88-vdW and 0.29 (25%) in RPBE. In rev-vdW-DF2, all of them were too strong. RPBE's error is mostly that of NH₃ and two alkanes, which it binds too weakly or not at all. In rev-vdW-DF2, 7 differences between them of over 0.2 eV (0.61 on average) were 25% off, and 100% had the right sign. So rev-vdW-DF2 missed our pass mark (0.2 eV and 25%, with differences under 50% off and 85% right in sign). Trends between faces are barely tested. No measured case had a halogen, a precursor or a large ligand, or was on Mo or a compound.", "That check is of clean faces. Among spectators only two values were checked, water's binding among O on Ru and CO's barrier to burning among O on Rh (with 0.44 of a layer, against the measured 0.5), and the mean absolute error was 0.18 eV (20% of the mean size) in rev-vdW-DF2, 0.33 (37%) in r²SCAN+rVV10, 0.18 (21%) in optB88-vdW and 0.27 (30%) in RPBE. These are too few for a pass.", "A lower arrangement may exist. A fragment that is no step's reactant has seldom had such a start.", "Of 161 random states and tops on covered faces, a search twice as long from another seed found one lower by over 0.1 eV for 29 (18%), by 1.12 eV at most, and only a higher one for 25. It found one for 1 of the 2 that had none.", "In 14 random cases with no spin in the narrower cells, VASP's r²SCAN+rVV10 gave the saddles' heights over their two ends within 0.008 eV of this program's on average (1.0% of their mean size), and 0.04 eV at worst."], "search": "The learned potential PET-MAD relaxed 68 starts, and then 32 changes to the lowest. Another learned potential relaxed the lowest again. DFT relaxed 5 of the proposed structures.", "reaction": "CH4(g) → C* + 2 H2(g)", "its_energy_eV": {"covered": {"rev-vdW-DF2": 2.28, "r²SCAN+rVV10": 2.5, "optB88-vdW": 2.19, "RPBE": 2.68, "range": "0.49 eV, 20% of their mean size (0.31 eV without RPBE)", "signs": "agree"}, "clean": {"rev-vdW-DF2": 2.14, "r²SCAN+rVV10": 2.36, "optB88-vdW": 2.09, "RPBE": 2.46}}, "rise_from_the_clean_face_eV": {"rev-vdW-DF2": 0.14, "r²SCAN+rVV10": 0.14, "optB88-vdW": 0.1, "RPBE": 0.22, "range": "0.12 eV, 80% of their mean size (0.04 eV without RPBE)", "signs": "agree"}, "in_rev-vdW-DF2": {"bonded": "C to 2 Si and 1 W", "bonded_on_the_clean_face": "C to 2 Si and 1 W", "bonds_to_the_slab_Å": {"C1–Si(s)": [1.82, 1.82], "C1–W(s)": [2.04]}, "bader_charge_e": -1.92, "work_function_eV": {"the_layer_alone": 6.13, "with_it": 6.12}, "wavenumbers_cm-1": "447 516 818", "to_the_nearest_spectators_Å": ["C1–F(l) 2.86", "C1–F(l) 3.84", "C1–F(l) 4.34"], "structure_Å": "C1 0.00 0.00 0.19; W(s) -1.43 -0.28 -1.23; Si(s) 1.08 -1.24 -0.58; Si(s) 0.40 1.76 0.39; F(l) -0.03 2.35 1.83; F(l) -3.05 -1.86 1.60; F(l) 3.57 -2.00 1.63"}, "doubts": ["Some of these results are doubtful; see the notes after them."], "notes_on_the_results": {"doubts": ["C*, with the layer, moves an atom of the slab by about 0.76 Å, so it doesn't simply lie on the face as that was cut.", "C* on the clean face moves distant atoms of the slab by up to 0.41 Å, so its energy may include a change of the face itself."]}, "run_times": ["a search for a fragment's layers with the learned potential PET-MAD (113 atoms): 4,293 s on 16 vCPUs (AMD EPYC).", "anneals by molecular dynamics, and relaxations with a learned potential, and not DFT (90 atoms): 94 s on one shared H100.", "relaxations with a learned potential, and not DFT, 2 runs (90 to 91 atoms): 1 to 2 s each on one shared H100.", "rev-vdW-DF2 relaxation of a slab in our DFT code, 8 runs (90 to 91 atoms): 49 to 202 s each on 16 vCPUs (AMD EPYC, Intel Xeon).", "rev-vdW-DF2 single point on a slab in our DFT code, with a search for lower electronic states, 4 runs (90 to 91 atoms): 34 to 328 s each on 16 vCPUs (AMD EPYC, Intel Xeon).", "a search for a fragment's poses with the learned potential PET-MAD (85 atoms): 111 s on 16 vCPUs (AMD EPYC).", "a search for a fragment's poses among spectators with the learned potential PET-MAD (91 atoms): 218 s on 16 vCPUs (AMD EPYC).", "r²SCAN+rVV10 single point on a slab in our DFT code, with a search for lower electronic states, 2 runs (90 to 91 atoms): 163 to 196 s each on 16 vCPUs (AMD EPYC).", "optB88-vdW single point on a slab in our DFT code, with a search for lower electronic states, 2 runs (90 to 91 atoms): 30 to 33 s each on 16 vCPUs (AMD EPYC).", "RPBE single point on a slab in our DFT code, with a search for lower electronic states, 2 runs (90 to 91 atoms): 35 to 46 s each on 16 vCPUs (AMD EPYC).", "rev-vdW-DF2 force constants of an adsorbate by finite differences in our DFT code (91 atoms): 82 s on 16 vCPUs (AMD EPYC)."]}